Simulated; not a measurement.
{"formula": "Na3MnIn3Br8", "space_group": "R-3m", "property": "magnetic ordering temperature, exchange couplings and magnons", "method": {"name": "r²SCAN+U+rVV10 (U = 1.7 eV on Mn) fit to collinear orders' energies, with a classical Monte Carlo", "program": "The DFT code and UppASD 6.0.2", "known_error": "On oxides and fluorides with a U it was mostly too low, and came within a quarter of the measured ordering temperature for 7 of 9 in our first test but only 1 of 11 in a second, where it gave 0.1 to 2 times the measured one, and it was far too high for a ferromagnetic iodide."}, "notes": ["These values belong to the calculated collinear order, which may well not be the real one, and another order would have others.", "The couplings are from the energies of collinear orders, with the relaxed crystal held. 6 runs were made, in cells of up to 30 atoms. The k-meshes have 12 to 16 points.", "The model leaves out anisotropy, which can hold a collinear order against a small gain.", "The Curie–Weiss temperature is much rougher than an ordering temperature, and can have the wrong sign where couplings compete.", "A coupling's neighbours are the number of such pairs that an atom of its first site has, on average.", "With the same couplings, quantum spins S would have mean-field and Curie–Weiss temperatures (S + 1)/S times as large as these classical ones.", "With a U the couplings and magnons may still be too strong. Classical spins order too low, which can hide that in the temperature.", "The remaining notes are on the crystal's structure and ground state.", "In our tests on five chlorides and bromides, the gap in r²SCAN with a U was up to 1.5 eV too narrow.", "r²SCAN+U+rVV10 can choose the wrong magnetic order, or give one to a crystal that really has none."], "caution": "Some of these results are doubtful; see the notes after them.", "values": {"neel_temperature_K": null, "mean_field_temperature_K": null, "curie_weiss_temperature_K": -2.8, "model_keeps_the_order": false, "magnon_bandwidth_meV": null, "mean_spins_with_what_they_induce_μB": {"Mn": 5.0}, "chief_couplings": [{"pair": "Mn–Mn", "distance_Å": 8.38, "neighbours": 6, "spins": "67% opposed", "J_meV": -0.08}, {"pair": "Mn–Mn", "distance_Å": 9.09, "neighbours": 6, "spins": "67% opposed", "J_meV": -0.04}]}, "structure": {"cell": {"a": 8.38, "c": 23.09}, "sites": [["Na", "9d", 0.5, 0, 0.5], ["Mn", "3b", 0, 0, 0.5], ["In", "9e", 0.5, 0, 0], ["Br", "6c", 0, 0, 0.2379], ["Br", "18h", 0.1547, 0.8453, 0.5672]], "relaxed_in": "r²SCAN+U+rVV10 (U = 1.7 eV on Mn)", "starting_structure": "a calculated one from the Alexandria database"}, "ground_state": {"method": "r²SCAN+U+rVV10", "program": "dft", "energy_above_hull_meV_per_atom": 50, "magnetic_order": "antiferromagnetic", "kind_of_order_is_decided_in_this_method": false}, "notes_on_the_results": {"notes": ["They are fitted to E = −Σ J e·e over pairs of unit vectors, so a positive J favours parallel spins. There are 2 couplings, out to 9.1 Å, which take in those of longer bonds. The fit misses the energies by 0.00 meV per spin, where those energies span 0.49 meV per spin.", "All of one atom's couplings add up to: Mn +0.24 meV. In such a sum each counts as positive where it favours this order. In the model, parallel spins lie 0.49 meV per spin above this order, with the structure held.", "Cooled in UppASD, the model ends in a spiral or canted state, 0.01 meV per spin below this order. That gain is 7.4% of the cooled state's energy. In that state the Mn–Mn pairs at 8.38 Å that are parallel in this order have a mean cosine of −0.87, and the Mn–Mn pairs at 8.38 Å that are opposed in this order have a mean cosine of −0.26.", "In a classical Monte Carlo (UppASD) the cooled state orders at 0.33 K, against 1.0 K in mean field. Since that state isn't the collinear order that was calculated, neither of its temperatures is given as a value. In one direction the order has next to no stiffness, so the Monte Carlo's figure depends much on the shape of the sample that was simulated, and isn't given as a value.", "The remaining notes are on the crystal's structure and ground state.", "The magnetic order is undecided, since the lowest states are too close to rank with confidence. The spins lie 8.4 Å or more apart and hardly couple, so they would be paramagnetic at all but the lowest temperatures."]}, "run_times": {"this_property": ["r²SCAN+U+rVV10 single point, 6 runs (30 atoms, spin-polarised): from 9 s (16 k-points) to 19 s (12 k-points) on 16 vCPUs (Intel Xeon), summing to 82 s.", "UppASD, classical Heisenberg Monte Carlo temperature scan with the model's ground state (2 spins and 12 couplings per cell, supercells of some thousands of spins): 27 s on 16 vCPUs (Intel Xeon).", "Together these used 29 vCPU-minutes."]}}